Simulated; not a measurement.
{"formula": "Rb3Ag2HgF9", "space_group": "P-3m1", "property": "electric field gradients and quadrupole couplings", "method": {"name": "r²SCAN", "program": "dft", "known_error": "These runs use the DFT code's usual PAW data, as the ground state did."}, "notes": ["The gradients are for atoms at rest. Vzz is the tensor's principal value of largest size. A coupling is the size of eQVzz/h, for the isotope's tabulated quadrupole moment Q (Stone, IAEA, INDC(NDS)-0833, 2021). A site's number counts its element's sites in the structure's order.", "Spin–orbit coupling is left out, which can move the gradients at and beside Hg. In our tests it moved some heavy elements' by next to nothing, and Bi's in Bi₂Se₃ by over half.", "We haven't compared a gradient at Hg with measurement, so the known error doesn't cover it.", "The remaining notes are on the crystal's structure and ground state.", "Without a U, r²SCAN can turn an insulating oxide or halide with moments into a metal.", "r²SCAN can give a metal moments that are too large, or that the real one lacks, and can choose the wrong order."], "caution": "Some of these results are doubtful; see the notes after them.", "values": {"sites": {"Rb1": {"Vzz_1e21_V_per_m2": 0.22, "asymmetry": 0.4, "isotope": "87Rb", "quadrupole_coupling_size_MHz": 0.712, "highest_NQR_line_MHz": 0.366}, "Rb2": {"Vzz_1e21_V_per_m2": 0.2, "asymmetry": 0.99, "isotope": "87Rb", "quadrupole_coupling_size_MHz": 0.658, "highest_NQR_line_MHz": 0.379}, "Ag": {"Vzz_1e21_V_per_m2": 3.61, "asymmetry": 0.01}, "Hg": {"Vzz_1e21_V_per_m2": 4.58, "asymmetry": 0.32, "Vzz_axis": "at 80° to its shortest bond (to F)", "isotope": "201Hg", "quadrupole_coupling_size_MHz": 42.8, "highest_NQR_line_MHz": 21.8}, "F1": {"Vzz_1e21_V_per_m2": 16.2, "asymmetry": 0.0}, "F2": {"Vzz_1e21_V_per_m2": 13.6, "asymmetry": 0.0}}}, "structure": {"cell": {"a": 6.239, "c": 7.662}, "sites": [["Rb", "1a", 0, 0, 0], ["Rb", "2d", "1/3", "2/3", 0.332], ["Ag", "2d", "1/3", "2/3", 0.8408], ["Hg", "1b", 0, 0, 0.5], ["F", "3e", 0.5, 0, 0], ["F", "6i", 0.1686, 0.8314, 0.6729]], "relaxed_in": "r²SCAN", "starting_structure": "a calculated one from the Alexandria database"}, "ground_state": {"method": "r²SCAN", "program": "dft", "energy_above_hull_meV_per_atom": 13, "magnetic_order": "antiferromagnetic"}, "notes_on_the_results": {"notes": ["At Rb1, Rb2, Ag, F1 and F2, a coarser mesh of k-points may change the gradient by up to a quarter, or by 0.04 × 10²¹ V/m² where it is small.", "The gradients are those of the magnetic state, whose order, uneven filling of the orbitals or slight distortion can give a site a gradient or an asymmetry that the structure's symmetry forbids. Where it makes a site's atoms differ, the largest is given. Vzz runs from +14.9 to +16.2 at F1 and from +12.4 to +13.6 at F2. An NQR line leaves out the hyperfine field of that order, which would split it.", "Where the asymmetry is near 1, Vzz's sign and axis say little.", "The remaining notes are on the crystal's structure and ground state.", "In its magnetic order, a distortion strains the crystal by up to 0.8% and shifts atoms by up to 0.03 Å, which is averaged out in the structure that is given."]}, "run_times": {"this_property": ["r²SCAN single point with electric field gradients (30 atoms, 200 k-points, spin-polarised): 88 s on 16 vCPUs (Intel Xeon).", "r²SCAN single point with electric field gradients on a coarser k-mesh as a check (30 atoms, 96 k-points, spin-polarised): 62 s on 16 vCPUs (Intel Xeon).", "Together these used 40 vCPU-minutes."]}}